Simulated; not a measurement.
{"formula": "Ca3LaMg2", "space_group": "Pmc2_1", "property": "plasma frequency and Fermi velocity", "method": {"name": "r²SCAN", "program": "The DFT code and BoltzTraP2 26.3.1", "known_error": "In our tests on 28 metals, its plasma frequencies missed the measured ones by 13% in the median and were mostly too high, most of all in the magnets Fe and FeSn, at 1.7 and 2.6 times the measured."}, "notes": ["BoltzTraP2 interpolated the bands from 1560 irreducible k-points. The sums over the Fermi surface are at 300 K, without spin–orbit coupling. The plasma frequency is Drude's, unscreened. All electrons are taken to have one mean free path λ, which isn't calculated. Correlations that make electrons heavier are left out.", "These are the figures of the magnetic order that is given, and can change much with that order."], "caution": "The crystal's structure or ground state is in some doubt; see the notes after the results.", "values": {"plasma_frequency_eV": 2.09, "rms_fermi_velocity_1e5_m_per_s": 2.28, "resistivity_times_mean_free_path_1e-16_ohm_m2": 28.3, "lowest_plasma_frequency_eV": 2.02, "highest_plasma_frequency_eV": 2.12, "resistivity_times_mean_free_path_along_best_axis_1e-16_ohm_m2": 26.6, "resistivity_times_mean_free_path_along_worst_axis_1e-16_ohm_m2": 30.7, "spin_polarisation_of_current_percent": 5}, "structure": {"cell": {"a": 5.624, "b": 10.486, "c": 7.103}, "sites": [["Ca", "2a", 0, 0.0416, 0], ["Ca", "2a", 0, 0.3133, 0.3718], ["Ca", "2b", 0.5, 0.1836, 0.7235], ["La", "2b", 0.5, 0.465, 0.0956], ["Mg", "2a", 0, 0.3606, 0.8497], ["Mg", "2b", 0.5, 0.1452, 0.2417]], "relaxed_in": "r²SCAN", "starting_structure": "a calculated one from the Alexandria database"}, "ground_state": {"method": "r²SCAN", "program": "dft", "energy_above_hull_meV_per_atom": 54, "magnetic_order": "ferromagnetic", "kind_of_order_is_decided_in_this_method": false}, "notes_on_the_results": {"notes": ["The plasma frequency is 2.12 eV along c, 2.12 along a and 2.02 along b, with a root mean square of 2.09.", "The resistivity times λ is 26.6 × 10⁻¹⁶ Ω m² along a, 27.8 along c and 30.7 along b, with a harmonic mean of 28.3.", "The mean plasma frequency is 1.51 eV for the majority spin and 1.44 eV for the minority spin, which add in squares. In these sums the two spins have 0.57 and 0.55 states per eV and atom, with root-mean-square velocities of 2.32 and 2.23 × 10⁵ m/s. With one relaxation time, the current's spin polarisation is 5%, in favour of the majority spin.", "The remaining notes are on the crystal's structure and ground state.", "The magnetic order is undecided, since the lowest states are too close to rank with confidence. DFT often gives a metal weak moments that the real one lacks, so this one's may not be real."]}, "run_times": {"this_property": ["r²SCAN single point with band energies, 10 runs (12 atoms, 224 k-points, spin-polarised): from 69 s (bands at 42 k-points) to 4.1 min (bands at 780 k-points) on 16 vCPUs (AMD EPYC), summing to 23 min.", "BoltzTraP2, band interpolation and Boltzmann transport, 5 runs (12 atoms): from 3 s (20 bands, 42 irreducible k-points) to 19 s (22 bands, 1,560 irreducible k-points) on 4 vCPUs (AMD EPYC), summing to 34 s.", "Together these used 6.0 vCPU-hours."]}}